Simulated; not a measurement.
{"formula": "RuCuGa2", "space_group": "Cmme", "property": "Bader charges", "method": {"name": "r²SCAN, with Bader's analysis of the density", "program": "our DFT code", "known_error": "In our tests on over 100 crystals, our DFT code's and VASP's mean charges of an element differed by 0.01 e in the median, and by about 0.3 e at most, in perchlorates, where our DFT code's match a calculation with all the electrons."}, "notes": ["Sites are numbered by element in the order of the structure's list, and are given only where an element's atoms differ by 0.05 e or more.", "A Bader charge is not an oxidation state: in a salt it's usually smaller, and in an alloy it also counts how the atoms share the space.", "Our own script averages the atoms' charges, and gives any maximum of the density on a bond between two like atoms of a non-metal or metalloid to those atoms.", "Electrons between the atoms, as in an electride, count as an atom's unless the density has a maximum there."], "structure": {"cell": {"a": 5.018, "b": 8.276, "c": 5.155}, "sites": [["Ru", "4g", 0, 0.25, 0.3118], ["Cu", "4a", 0.25, 0, 0], ["Ga", "4b", 0.25, 0, 0.5], ["Ga", "4g", 0, 0.25, 0.8195]], "relaxed_in": "r²SCAN", "starting_structure": "a calculated one, made by putting other elements into a structure from the Materials Project or the Crystallography Open Database and relaxing it with the learned potential PET-OMat"}, "values": {"mean_charges_e": {"Ru": -0.62, "Cu": -0.09, "Ga": 0.35}, "charges_of_unlike_sites_e": {"Ga1": 0.3, "Ga2": 0.41}, "mean_basin_volumes_Å3": {"Ru": 16.9, "Cu": 12.2, "Ga": 12.2}}, "ground_state": {"method": "r²SCAN", "program": "our DFT code", "energy_above_hull_meV_per_atom": 45, "magnetic_order": "none"}, "run_times": {"this_property": ["Our DFT code, r²SCAN single point with Bader charges (8 atoms, 800 k-points): 41 s on 4 vCPUs (AMD EPYC)."]}}